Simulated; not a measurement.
{"formula": "TlNpNbO6", "space_group": "P-31c", "property": "magnetic ground state among collinear orders", "method": {"name": "r²SCAN", "program": "dft", "known_error": "On compounds of Ce, Yb and the actinides in our tests, it told rightly whether a magnet has a net moment or is an antiferromagnet in 29 of 41, and gave moments to 30 of 43 that have no magnetic order."}, "notes": ["The moments are spins alone, and a site's is that within a sphere whose radius is about 0.4 of its atom's shortest bond.", "The values with spin–orbit coupling rest on a further run, with no atom moved and the spins started along c. All the others leave it out. A small change in an actinide's spin doesn't show that the coupling matters little.", "A partly filled 5f shell has several states in r²SCAN, and a calculation can end in one that is up to 0.1 eV per atom above the lowest, with another gap and another ranking of the magnetic orders.", "The moments on neptunium are the spins alone, without the orbital moment, which opposes the spin and is usually as large or larger. The real moments on neptunium, and their order, may be quite different, or they may vanish.", "r²SCAN puts the filled 5f levels of neptunium too high and the empty ones too low, so the real gap may be much wider than r²SCAN's, as it was by 1.5 to 2 eV in our tests of three dioxides.", "With spin–orbit coupling a gap in r²SCAN is usually too narrow, so it needn't be nearer the real one than the gap without."], "caution": "Some of these results are doubtful; see the notes after them.", "structure": {"cell": {"a": 5.53, "c": 11.976}, "sites": [["Tl", "2b", 0, 0, 0], ["Np", "2c", "1/3", "2/3", 0.25], ["Nb", "2d", "2/3", "1/3", 0.25], ["O", "12i", 0.009, 0.3894, 0.6596]], "relaxed_in": "r²SCAN", "starting_structure": "a calculated one from the Alexandria database"}, "values": {"magnetic_order": "ferromagnetic", "kind_of_order_is_decided_in_this_method": false, "net_moment_μB_per_formula_unit": 1.0, "magnetisation_T": 0.073, "site_moments_μB": {"Np": 1.02, "O": -0.04}, "with_spin_orbit": {"sizes_of_spin_moments_μB": {"Np": 0.93}, "net_spin_moment_μB_per_formula_unit": 0.94}, "without_it_on_the_same_k_points": {"sizes_of_spin_moments_μB": {"Np": 1.02}, "net_spin_moment_μB_per_formula_unit": 1.0}, "list_of_orders": [{"order": "spins opposed in 2/3 of the Np–Np pairs at 5.53 Å and 1/3 at 6.79 Å", "energy_meV_per_magnetic_atom": -0.2}, {"order": "spins opposed in 2/3 of the Np–Np pairs at 5.53 Å and half at 6.79 Å", "energy_meV_per_magnetic_atom": -0.2}, {"order": "spins opposed in 2/3 of the Np–Np pairs at 5.53 Å and 2/3 at 6.79 Å", "energy_meV_per_magnetic_atom": -0.2}, {"order": "parallel spins", "energy_meV_per_magnetic_atom": 0}]}, "ground_state": {"method": "r²SCAN", "program": "dft", "energy_above_hull_meV_per_atom": 68}, "notes_on_the_results": {"notes": ["By their coarse meshes of k-points, the list's energies can be several meV off.", "The lowest orders that were compared lie within 1 meV per magnetic atom of each other, so in this method the crystal would order only below about 10 K, if at all, unless other pairs of spins couple more strongly.", "The magnetic order is undecided, since the lowest states are too close to rank with confidence. One of them has opposed spins and no net moment, and the values are for another.", "No state is clearly lower than this one, of those found from seven collinear starts. The list's distances and energies, per Np, are from rougher runs with fewer k-points, on the structure relaxed from parallel spins. With the full k-points, and relaxed only where that promised a gain, the best other state lies 0.2 meV per Np lower. That is so slight that parallel spins are shown by convention. The gap depends on the order: in r²SCAN and on the same k-points, another state, with opposed spins and no net moment, has a gap that is 0.12 eV wider. The list leaves out further states, from 0.0 up."]}}